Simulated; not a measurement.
{"material": "monolayer MoSSe (S side down) on Td-WTe₂", "family": "contacts to monolayer semiconductors", "design": {"channel": "S-down-MoSSe", "contact": "Td-WTe2", "face": null}, "system": "monolayer MoSSe (S side down) on Td-WTe₂", "channel": "MoSSe (S side down)", "contact": "Td-WTe₂", "contact_structure": "Td, of 1T′ sheets", "contact_face": "(001)", "method": "One unstrained sheet on a slab of the contact, relaxed in r²SCAN+rVV10 by our DFT code, with 0.1 eV of Gaussian smearing, from a structure that the learned potential PET-MAD had chosen and relaxed. The free sheet's HSE06 band edges, with spin–orbit shifts from r²SCAN in VASP, are placed by the electrostatic potential at the sheet's innermost atoms. The values are the cells' weighted mean.", "check_against_measurements": {"summary": "Against published spectra of 18 monolayers on clean conductors (such as those of Bruix et al.), hole barriers were 0.20 eV off (root mean square, and 0.64 at worst), and the change from one channel to another 0.13 eV off, while three monolayer transistors' electron barriers (Xing et al. and Liu et al.) were 0.16 to 0.63 eV under the calculated ones. The change from one contact to another is much less sure: in those spectra it was 0.23 eV off, no better than predicting no change (0.20), and in devices, mostly of thicker flakes that were calculated as one sheet, it was 0.34 eV off against 0.42, a gain that rests on one laboratory's series, with only 5 of 14 large calculated changes measured at half their size or more. One more measured contact gave no result, as its relaxation didn't settle. A later comparison, with one spectrum each of MoSSe, WSSe, PtTe₂, phosphorene, arsenene and PbI₂ (such as that of Sakano et al.), was worse: their hole barriers were 0.38 eV off (0.73 for phosphorene), and a change of channel 0.41 eV, against 0.73 for predicting none. Beyond those, only the dichalcogenides of Mo and W, PtSe₂, InSe and GaSe were compared. The other properties, the metallic compounds and most of the other contacts weren't.", "properties": {"electron barrier": {"bar": "missed, with an error of 0.23 eV in a change of contact in spectra, against 0.20 for predicting no change, though it met the bar in devices and, over all the spectra, for a change of channel", "least_change_taken_as_resolved": "0.45 eV"}, "hole barrier": {"bar": "missed, with an error of 0.23 eV in a change of contact in spectra, against 0.20 for predicting no change, though it met the bar in devices and, over all the spectra, for a change of channel", "least_change_taken_as_resolved": "0.45 eV"}}, "failed": {"a barrier's change between two contacts, against spectra": "an error in a change of 0.23 eV, against a bar of 0.40 and 0.20 for predicting no change, though it beat that against devices"}}, "limits": "This is an ideal, clean and static contact to an undoped sheet, unlike a metal that is evaporated straight onto one. The free sheet's edges are moved rigidly, which leaves out the contact's screening of the gap and the mixing of their states. Barriers read from transistors can be far lower. Only pure Fe, Co and Ni have spin, and no charge density wave is looked for, though a contact's free top layer can relax into one. The sheet can shift one thin slab's work function by up to about 0.3 eV.", "notes": ["its edges are moved with the potential at its middle, so once carriers enter a band that lies on one side, the barriers can be off by about 0.3 eV"], "definitions": "The electron barrier is the sheet's conduction edge less the Fermi level, and the hole barrier the Fermi level less its valence edge. The spacing is between the two facing planes of atoms. The work of separation parts the two without letting either relax.", "free_sheet": {"structure": "Janus 2H", "lattice_A": [3.237, 3.237], "ionisation_energy_eV": 6.376, "electron_affinity_eV": 4.429}, "values": {"electron_barrier_eV": 0.251, "hole_barrier_eV": 1.696, "work_function_of_slab_underside_eV": 4.436, "vacuum_level_change_on_adding_sheet_eV": -0.488, "rigid_work_of_separation_J_per_m2": 0.279, "spacing_between_outer_planes_A": 3.391}, "cells": [{"contact_thickness": "2 layers", "contact_strains": [0.0312, -0.0386], "area_A2": 108.87, "weight": 1, "values": {"electron_barrier_eV": 0.251, "hole_barrier_eV": 1.696, "work_function_of_slab_underside_eV": 4.436, "vacuum_level_change_on_adding_sheet_eV": -0.488, "rigid_work_of_separation_J_per_m2": 0.279, "spacing_between_outer_planes_A": 3.391}, "largest_force_eV_per_A": 0.025, "structure_from_learned_potential": {"cell_A": [[-6.473, 0.0, 0.0], [0.0, -16.818, 0.0], [0.0, 0.0, 32.41]], "symbols": ["Mo", "S", "Se", "Mo", "S", "Se", "Mo", "S", "Se", "Mo", "S", "Se", "Mo", "S", "Se", "Mo", "S", "Se", "Mo", "S", "Se", "Mo", "S", "Se", "Mo", "S", "Se", "Mo", "S", "Se", "Mo", "S", "Se", "Mo", "S", "Se", "Te", "Te", "Te", "Te", "Te", "Te", "Te", "Te", "Te", "Te", "W", "W", "W", "W", "W", "W", "W", "W", "W", "W", "Te", "Te", "Te", "Te", "Te", "Te", "Te", "Te", "Te", "Te", "Te", "Te", "Te", "Te", "Te", "Te", "Te", "Te", "Te", "Te", "W", "W", "W", "W", "W", "W", "W", "W", "W", "W", "Te", "Te", "Te", "Te", "Te", "Te", "Te", "Te", "Te", "Te"], "positions_A": [[-10.036, -14.477, 23.687], [-10.04, -12.598, 22.174], [-10.036, -12.622, 25.386], [-6.799, -14.476, 23.689], [-6.803, -12.59, 22.181], [-6.802, -12.62, 25.386], [-8.422, -11.673, 23.711], [-8.416, -9.8, 22.194], [-8.419, -9.817, 25.409], [-10.033, -8.871, 23.729], [-10.04, -7.009, 22.194], [-10.038, -7.002, 25.41], [-5.181, -11.675, 23.714], [-5.174, -9.796, 22.207], [-5.18, -9.814, 25.408], [-6.803, -8.877, 23.732], [-6.806, -7.014, 22.207], [-6.804, -7.002, 25.409], [-8.424, -6.072, 23.72], [-8.415, -4.214, 22.175], [-8.42, -4.192, 25.386], [-10.037, -3.27, 23.696], [-10.044, -1.405, 22.156], [-10.039, -1.393, 25.364], [-5.183, -6.077, 23.723], [-5.179, -4.224, 22.183], [-5.182, -4.193, 25.387], [-6.801, -3.272, 23.697], [-6.803, -1.41, 22.159], [-6.803, -1.393, 25.365], [-8.421, -0.466, 23.679], [-8.412, 1.41, 22.156], [-8.418, 1.4, 25.364], [-5.185, -0.465, 23.682], [-5.179, 1.412, 22.159], [-5.181, 1.402, 25.365], [0.488, 0.009, 18.715], [0.479, -3.346, 18.717], [0.502, -6.709, 18.718], [0.466, -10.088, 18.719], [0.494, -13.454, 18.714], [-2.768, -15.128, 18.13], [-2.761, -1.674, 18.129], [-2.763, -5.031, 18.136], [-2.762, -8.402, 18.144], [-2.764, -11.761, 18.134], [-5.303, -15.13, 16.718], [-5.303, -1.673, 16.721], [-5.301, -5.027, 16.724], [-5.304, -8.404, 16.73], [-5.306, -11.761, 16.725], [-1.146, 0.007, 16.544], [-1.145, -3.354, 16.543], [-1.145, -6.719, 16.554], [-1.151, -10.083, 16.545], [-1.148, -13.448, 16.546], [-3.682, 0.009, 15.145], [-3.682, -3.353, 15.146], [-3.683, -6.72, 15.159], [-3.688, -10.08, 15.15], [-3.685, -13.443, 15.15], [-0.467, -15.128, 14.551], [-0.464, -1.674, 14.549], [-0.463, -5.041, 14.556], [-0.463, -8.4, 14.558], [-0.467, -11.766, 14.554], [-4.477, -15.136, 11.168], [-4.477, -1.682, 11.168], [-4.477, -5.045, 11.168], [-4.477, -8.409, 11.168], [-4.477, -11.773, 11.168], [-1.204, 0.0, 10.574], [-1.204, -3.364, 10.574], [-1.204, -6.727, 10.574], [-1.204, -10.091, 10.574], [-1.204, -13.454, 10.574], [-5.113, 0.0, 9.164], [-5.113, -3.364, 9.164], [-5.113, -6.727, 9.164], [-5.113, -10.091, 9.164], [-5.113, -13.454, 9.164], [-2.814, -15.136, 9.0], [-2.814, -1.682, 9.0], [-2.814, -5.045, 9.0], [-2.814, -8.409, 9.0], [-2.814, -11.773, 9.0], [-0.25, -15.136, 7.582], [-0.25, -1.682, 7.582], [-0.25, -5.045, 7.582], [-0.25, -8.409, 7.582], [-0.25, -11.773, 7.582], [-3.445, 0.0, 7.0], [-3.445, -3.364, 7.0], [-3.445, -6.727, 7.0], [-3.445, -10.091, 7.0], [-3.445, -13.454, 7.0]]}, "structure_after_dft": {"cell_A": [[-6.473, 0.0, 0.0], [0.0, -16.818, 0.0], [0.0, 0.0, 32.41]], "symbols": ["Mo", "S", "Se", "Mo", "S", "Se", "Mo", "S", "Se", "Mo", "S", "Se", "Mo", "S", "Se", "Mo", "S", "Se", "Mo", "S", "Se", "Mo", "S", "Se", "Mo", "S", "Se", "Mo", "S", "Se", "Mo", "S", "Se", "Mo", "S", "Se", "Te", "Te", "Te", "Te", "Te", "Te", "Te", "Te", "Te", "Te", "W", "W", "W", "W", "W", "W", "W", "W", "W", "W", "Te", "Te", "Te", "Te", "Te", "Te", "Te", "Te", "Te", "Te", "Te", "Te", "Te", "Te", "Te", "Te", "Te", "Te", "Te", "Te", "W", "W", "W", "W", "W", "W", "W", "W", "W", "W", "Te", "Te", "Te", "Te", "Te", "Te", "Te", "Te", "Te", "Te"], "positions_A": [[-10.029, -14.473, 23.54], [-10.035, -12.59, 22.035], [-10.035, -12.626, 25.257], [-6.796, -14.472, 23.539], [-6.805, -12.578, 22.05], [-6.799, -12.623, 25.255], [-8.421, -11.668, 23.578], [-8.414, -9.795, 22.062], [-8.414, -9.815, 25.288], [-10.025, -8.866, 23.601], [-10.035, -7.01, 22.058], [-10.033, -6.993, 25.285], [-5.177, -11.672, 23.578], [-5.166, -9.789, 22.084], [-5.174, -9.814, 25.286], [-6.798, -8.875, 23.602], [-6.807, -7.016, 22.083], [-6.801, -6.996, 25.284], [-8.421, -6.066, 23.584], [-8.412, -4.216, 22.028], [-8.414, -4.18, 25.25], [-10.03, -3.265, 23.546], [-10.039, -1.404, 22.002], [-10.035, -1.385, 25.219], [-5.178, -6.076, 23.587], [-5.171, -4.229, 22.042], [-5.175, -4.184, 25.25], [-6.794, -3.27, 23.547], [-6.8, -1.412, 22.009], [-6.798, -1.388, 25.219], [-8.417, -0.461, 23.523], [-8.411, 1.417, 22.005], [-8.412, 1.4, 25.222], [-5.18, -0.461, 23.524], [-5.173, 1.421, 22.01], [-5.177, 1.402, 25.222], [0.449, 0.004, 18.65], [0.434, -3.353, 18.648], [0.466, -6.716, 18.645], [0.423, -10.093, 18.648], [0.459, -13.466, 18.65], [-2.866, -15.137, 18.066], [-2.86, -1.681, 18.068], [-2.863, -5.038, 18.068], [-2.86, -8.41, 18.074], [-2.859, -11.768, 18.073], [-5.374, -15.14, 16.652], [-5.378, -1.677, 16.656], [-5.375, -5.033, 16.655], [-5.377, -8.411, 16.661], [-5.378, -11.774, 16.662], [-1.221, -0.002, 16.499], [-1.222, -3.355, 16.494], [-1.22, -6.725, 16.506], [-1.224, -10.091, 16.495], [-1.22, -13.452, 16.504], [-3.731, 0.0, 15.098], [-3.733, -3.358, 15.098], [-3.732, -6.726, 15.108], [-3.737, -10.09, 15.103], [-3.731, -13.451, 15.105], [-0.582, -15.134, 14.503], [-0.573, -1.678, 14.497], [-0.58, -5.045, 14.504], [-0.576, -8.405, 14.505], [-0.573, -11.774, 14.504], [-4.477, -15.136, 11.393], [-4.477, -1.682, 11.393], [-4.477, -5.045, 11.393], [-4.477, -8.409, 11.393], [-4.477, -11.773, 11.393], [-1.204, 0.0, 10.786], [-1.204, -3.364, 10.786], [-1.204, -6.727, 10.786], [-1.204, -10.091, 10.786], [-1.204, -13.454, 10.786], [-5.113, 0.0, 9.396], [-5.113, -3.364, 9.396], [-5.113, -6.727, 9.396], [-5.113, -10.091, 9.396], [-5.113, -13.454, 9.396], [-2.814, -15.136, 9.224], [-2.814, -1.682, 9.224], [-2.814, -5.045, 9.224], [-2.814, -8.409, 9.224], [-2.814, -11.773, 9.224], [-0.25, -15.136, 7.827], [-0.25, -1.682, 7.827], [-0.25, -5.045, 7.827], [-0.25, -8.409, 7.827], [-0.25, -11.773, 7.827], [-3.445, 0.0, 7.23], [-3.445, -3.364, 7.23], [-3.445, -6.727, 7.23], [-3.445, -10.091, 7.23], [-3.445, -13.454, 7.23]]}}], "notes_on_the_results": {"notes": ["the sheet is polar, so its ionisation energy and affinity are those of the side that faces the contact; on the free sheet's far side the vacuum level differs from that side's by −0.74 eV, in r²SCAN", "in the slab's own method the sheet's conduction edge lies at +0.10 eV from the Fermi level, so with 0.1 eV of smearing electrons enter that band and hold the Fermi level there; the electron barrier uses HSE06's edge with its spin–orbit shift, which lies at +0.16 eV from that one"]}, "run_times": ["starting structure from the learned potential PET-MAD (96 atoms): 43 s on 16 vCPUs (AMD EPYC).", "r²SCAN+rVV10 relaxation in our DFT code (96 atoms): 696 s on 60 vCPUs (AMD EPYC).", "r²SCAN+rVV10 single point in our DFT code (96 atoms): 98 s on 60 vCPUs (AMD EPYC).", "r²SCAN+rVV10 single points on the whole and its two parts in our DFT code (96 atoms): 140 s on 60 vCPUs (AMD EPYC)."]}